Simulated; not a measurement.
{"formula": "CuAlSe2", "space_group": "I-42d", "property": "relaxed structure and ground state", "method": {"name": "SCAN", "program": "VASP 6.6.1", "in_general": "The crystal is relaxed with density functional theory in VASP, a plane-wave PAW code, using SCAN, a meta-GGA functional, with spin. DFT starts from a learned potential's guess (PET-MAD or PET-OMat) where that lies near the starting structure, and from the starting structure too where the guess goes far. A few collinear magnetic orders are tried wherever a moment survives, and the relaxation keeps the starting symmetry unless such an order lowers it. All this is at 0 K, for perfectly ordered crystals, without zero-point energy, spin–orbit coupling, a Hubbard U or long-range dispersion forces. VASP gives the energies, forces and stresses, and our own optimiser moves the atoms and the cell, with the stress corrected for the finite cutoff."}, "structure": {"cell": {"a": 5.579, "c": 11.032}, "sites": [["Cu", "4a", 0, 0, 0], ["Al", "4b", 0, 0, 0.5], ["Se", "8d", 0.2517, 0.25, 0.125]], "relaxed_in": "SCAN", "starting_structure": "a measured one from the Crystallography Open Database", "before_relaxation": {"space_group": "I-42d", "cell": {"a": 5.617, "c": 10.922}, "sites": [["Cu", "4a", 0, 0, 0], ["Al", "4b", 0, 0, 0.5], ["Se", "8d", 0.26, 0.25, 0.125]]}}, "values": {"volume_Å3_per_atom": 21.46, "density_g_per_cm3": 4.81, "formation_energy_eV_per_atom": -0.722, "band_gap_eV": 1.43, "least_direct_gap_eV": 1.43, "magnetic_order": "none"}, "measured": ["Measured at an unlisted temperature: a = 5.617 Å and c = 10.922 Å (Hahn et al., Zeitschrift für anorganische und allgemeine Chemie 271, 153, 1953; COD 1542202). The relaxed volume is 0.3% smaller. In the measured cell, the relaxed fractional coordinates put every atom within 0.05 Å of its measured place."], "notes_on_the_results": {"notes": ["Relaxed CuAlSe₂: space group I-42d, 8 atoms in the primitive cell, 21.46 Å³ per atom, 4.81 g/cm³", "Neighbours: Cu has 4 Se at 2.41 Å [CuSe₄ tetrahedron]. Al has 4 Se at 2.40 Å [AlSe₄ tetrahedron]. Se has 2 Al at 2.40 Å and 2 Cu at 2.41 Å. The shortest Cu–Cu distance is 3.92 Å, Cu–Al 3.92 Å and Al–Al 3.92 Å.", "Formation energy: −0.722 eV per atom, from fcc Cu (space group Fm-3m), fcc Al (space group Fm-3m) and trigonal Se (space group P3_121).", "Magnetism: no moments survive from a start with parallel spins.", "Band gap (SCAN): 1.43 eV, direct, at Γ."]}, "run_times": {"this_calculation": ["VASP, SCAN single point, 2 runs (8 atoms): 3.1 min (32 k-points, spin-polarised, light settings) and 3.4 min (147 k-points) on 4 vCPUs (AMD EPYC).", "The learned potential PET-OMat, finite-difference Hessian to precondition DFT's relaxation (8 atoms): 8 s on 4 vCPUs (AMD EPYC).", "VASP, SCAN relaxation (8 atoms, 32 k-points, 3 steps): 4.5 min on 16 vCPUs (Intel Xeon).", "VASP, SCAN single point with band energies (8 atoms, 75 k-points, bands at 49 k-points): 3.2 min on 16 vCPUs (AMD EPYC).", "Together these used 2.5 vCPU-hours."]}}